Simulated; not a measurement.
{"material": "amorphous Sc₂O₃", "defect": "Br in place of O", "method": "These results are calculated by density functional theory, in the hybrid HSE06 unless a key names another functional. The film is modelled by 6 periodic cells, with no surface, which were chosen from 11 for a low energy and a wide gap. First the learned potential PET-MAD-S 1.6 quenched them from the melt at about 300 K/ps, with springs to keep hot anions from pairing. r²SCAN then aged each by keeping whichever of over 100 local disturbances lowered it, and r²SCAN+rVV10 relaxed it to zero stress. Plain r²SCAN then relaxed its atoms once more. Each site is a random O atom of a cell. The film only relaxes about the defect, and isn't melted or annealed with it, so an impurity that was there during growth may be bonded otherwise. Our plane-wave PAW DFT code relaxed each charge at fixed volume and spin, first in r²SCAN (500 eV) from distorted starts and from the neighbouring charges' structures, and then in HSE06 (450 eV) from the best of those, at Γ. Spin–orbit coupling and zero-point motion are left out. Charged cells have Kumagai and Oba's correction, and vertical levels that of Gake et al., both in our own code, with the film's dielectric constants from perturbation theory in r²SCAN, at Γ in one to three of its cells.", "known_error": "In our tests, mostly on vacancies, H and main-group guests in oxides and nitrides, a site's thermodynamic level in HSE06 moved by 0.05 eV in VASP at the same structures (root mean square), by 0.2 in a cell four times as large, and by 0.2 with 60% more starts, which moved a mean of six sites by 0.1. Most hardly moved, and a few by 1 eV or more. Those starts moved HSE06's vertical levels by 0.4 eV, and formation energies in both HSE06 and r²SCAN by 0.2, apart from two sites in Si₃N₄. Where we compared them, HSE06's gaps of such cells lay from about 1.5 eV under measured ones (SiO₂ and AlN) to about 1 over (Nb₂O₅), so whether a level near an edge is in a real film's gap isn't settled.", "check_against_measurements": "In HSE06, eleven vertical levels in amorphous oxides were 0.9 eV from measured absorption, photoemission and detrapping energies (root mean square), which misses our bar of 0.6, though an absorption also has the attraction that these leave out. The error in a change was 1.2 eV, against 2.1 for predicting none. HSE06's thermodynamic levels in two silicate glasses failed against redox potentials in melts: under 80% of pairs were in order, and changes were worse than predicting none. A melt compensates each charge and these cells don't, and the errors follow the defect's charge, by about 1 eV for each unit.", "definitions": "A level is the Fermi level at which two relaxed charges are equal in energy, whatever barrier lies between them. A vertical level keeps the atoms of its first charge, and has no attraction between electron and hole. Each method's edges are its own highest filled and lowest empty levels of the same cell with nothing added. They can be tail states, and they and the film's own traps can lie on the miscoordinated atoms that a fast quench leaves. U is the level at which a charge gains an electron less that at which it loses one. It is given only at sites where every carrier is on or beside the defect, so its mean needn't be the difference of the mean levels. A carrier counts as spread if under about half of it lies in a sphere of 15 atoms' volume. So small a cell can't hold a shallow, hydrogen-like state. A state with no unpaired electron is spin-restricted. Each method has its own state of each charge, which is the lowest that it found, except that one with a spread carrier has to be 0.7 eV lower to count, and one with a carrier trapped elsewhere 0.5 eV. Charges that weren't tried can be lower, as the film itself can trap further carriers. A bond is any contact within 0.45 Å of the covalent radii's sum that no third atom bridges at over 80°. Formation energies have the Fermi level at the method's own valence edge, and exchange atoms with solid Br₂ and O₂ molecules. They leave out what the glass itself gained, where undoing the defect shows a gain. An atom's spin or share is that in its Voronoi cell.", "charges_tried": ["+1", "0", "−1"], "site": "5 of 6", "place_angstrom": [5.55, 5.5, 1.45], "bonds_of_the_O_that_was_there_in_r2scan": "Sc at 2.05, Sc at 2.07, Sc at 2.18, Sc at 2.55 Å", "the_host_cells_atoms_by_number_of_bonds_in_r2scan": {"O": {"3": 8, "4": 53, "5": 2}, "Sc": {"5": 11, "6": 26, "7": 5}}, "structure_before_relaxing_made_from_the_r2scan_host": {"lattice_angstrom": [[10.518, -0.123, 0.108], [-0.118, 10.982, 0.083], [0.105, 0.084, 10.846]], "positions_angstrom": {"O1": [6.5, -0.03, 3.46], "O2": [6.84, 2.67, 5.05], "O3": [3.23, 4.29, 2.77], "O4": [3.95, -0.95, 3.33], "O5": [5.04, 7.86, 0.3], "O6": [5.99, 0.11, 6.39], "O7": [1.18, 1.28, 5.27], "O8": [9.23, 2.09, 10.16], "O9": [8.89, 8.97, 6.63], "O10": [5.4, 5.91, -1.46], "O11": [10.9, 10.58, 10.19], "O12": [6.25, -0.32, 0.74], "O13": [9.0, -0.37, 1.39], "O14": [6.27, 8.39, 5.98], "O15": [8.16, 3.49, 7.5], "O16": [5.26, 9.25, 8.31], "O17": [3.16, 1.71, 8.37], "O18": [5.86, 2.42, 2.44], "O19": [6.55, 3.13, 10.33], "O20": [8.63, 0.66, 7.03], "O21": [10.67, 5.75, 2.15], "O22": [0.53, 10.8, 7.45], "O23": [5.48, 3.18, 7.77], "O24": [0.5, 2.74, 8.07], "O25": [7.52, 6.22, 3.82], "O26": [0.6, 2.98, 2.21], "O27": [2.74, 4.35, 7.74], "O28": [1.46, 2.12, 10.8], "O29": [7.48, 7.95, 8.78], "O30": [11.72, 0.1, 1.99], "O31": [9.42, 0.78, 4.06], "O32": [5.35, 4.83, 4.64], "O33": [3.49, 9.95, 0.95], "O34": [5.79, 8.33, 3.07], "O35": [3.35, 1.62, 3.09], "O36": [3.02, 10.1, 9.26], "O37": [8.7, 8.67, 3.5], "O38": [9.23, 3.96, 4.58], "O39": [8.34, 5.58, 9.3], "O40": [8.46, 2.61, 1.83], "O41": [0.13, 5.57, 7.64], "O42": [3.38, 10.1, 5.92], "O43": [1.27, 3.91, 5.24], "O44": [11.55, 6.57, 4.77], "O45": [8.19, 5.34, 1.13], "O46": [3.52, 7.18, 3.81], "O47": [-0.1, 8.02, 9.47], "O48": [8.73, 6.26, 6.18], "O49": [6.28, 5.56, 6.9], "O50": [2.6, 6.85, 1.38], "O51": [7.87, 8.06, 0.92], "O52": [2.52, 6.78, 9.68], "O53": [5.7, 11.73, 9.17], "O54": [8.25, 10.55, 9.48], "O55": [1.39, 8.05, 7.1], "O56": [3.48, 4.03, 10.62], "O57": [3.83, 2.79, 5.69], "O58": [3.76, 6.68, 6.73], "O59": [0.93, 9.63, 4.45], "O60": [-0.04, 8.36, 1.3], "O61": [3.76, 12.43, 0.53], "O62": [0.44, 4.79, 10.35], "Sc63": [4.93, 9.73, 10.27], "Sc64": [2.27, 8.16, 5.33], "Sc65": [4.77, 0.51, 2.03], "Sc66": [1.0, 6.9, 11.03], "Sc67": [4.08, 6.03, 10.86], "Sc68": [-0.15, 9.83, 2.69], "Sc69": [2.46, 0.13, 4.19], "Sc70": [1.27, 9.39, 8.56], "Sc71": [10.0, 0.84, 8.66], "Sc72": [1.88, 3.52, 9.44], "Sc73": [7.03, 6.83, 10.56], "Sc74": [2.06, 2.59, 6.62], "Sc75": [2.07, 5.88, 3.12], "Sc76": [4.53, 3.13, 3.89], "Sc77": [4.14, 10.96, 7.67], "Sc78": [3.9, 8.4, 2.1], "Sc79": [8.91, 6.89, 2.31], "Sc80": [9.2, 7.08, 8.05], "Sc81": [5.51, 6.31, 3.33], "Sc82": [9.27, 9.21, -0.13], "Sc83": [2.1, 6.3, 7.84], "Sc84": [7.44, 4.71, 5.33], "Sc85": [7.19, 9.55, 2.24], "Sc86": [7.39, 1.07, 10.39], "Sc87": [6.74, 4.52, 8.58], "Sc88": [9.63, 4.0, 8.81], "Sc89": [10.09, -0.31, 5.8], "Sc90": [7.99, 7.82, 5.19], "Sc91": [4.67, 2.43, 9.55], "Sc92": [5.48, 7.33, 7.62], "Sc93": [4.44, 4.57, 6.56], "Sc94": [2.24, 11.23, 10.89], "Sc95": [7.3, 9.84, 7.71], "Sc96": [10.63, 2.53, 4.25], "Sc97": [6.94, 1.9, 6.86], "Sc98": [2.62, 2.8, 1.51], "Sc99": [7.62, 1.66, 3.51], "Sc100": [6.74, 3.82, 1.28], "Sc101": [9.84, 4.16, 1.33], "Sc102": [5.27, 9.84, 4.9], "Sc103": [-0.06, 5.33, 5.59], "Sc104": [-0.33, 1.41, 0.99], "Br105": [5.55, 5.5, 1.45]}}, "gap_in_hse06_ev": 5.32, "gap_in_r2scan_ev": 4.04, "levels": [{"charges": "+1/0", "above_valence_edge_in_hse06_ev": 4.79, "below_conduction_edge_in_hse06_ev": 0.53, "above_valence_edge_in_r2scan_ev": 3.88, "notes_on_hse06": ["Here the spin changes on the atoms beside the Br, and hardly on the Br itself."]}, {"charges": "0/−1", "above_valence_edge_in_hse06_ev": 5.21, "below_conduction_edge_in_hse06_ev": 0.12, "above_valence_edge_in_r2scan_ev": 4.04, "notes_on_hse06": ["Here the spin changes on the atoms beside the Br, and hardly on the Br itself."]}], "vertical_levels": [{"from_charge": "0", "to_charge": "+1", "above_valence_edge_in_hse06_ev": 3.72, "below_conduction_edge_in_hse06_ev": 1.6}, {"from_charge": "−1", "to_charge": "0", "above_valence_edge_in_hse06_ev": 4.28, "below_conduction_edge_in_hse06_ev": 1.04}], "u_by_charge_in_hse06_ev": {"0": 0.41}, "states_in_hse06": [{"charge": "+1", "unpaired_electrons": 0, "lowest_of_the_charges_tried_at_fermi_levels": "below 4.79 eV", "formation_energy_in_r2scan_ev": 0.65, "correction_included_in_hse06_ev": 0.22, "bonds_of_the_added_Br": "Sc at 2.58, Sc at 2.64, Sc at 2.81, Sc at 2.98, Sc at 3.16, Sc at 3.27 Å", "unpaired_electrons_tried_in_either_method": [0], "starts": {"HSE06": 1, "r²SCAN": 7}, "largest_force_ev_per_angstrom": 0.018, "relaxed_positions_of_atoms_that_moved_over_0.15_angstrom": {"O3": [3.0, 4.28, 2.86], "O5": [5.02, 7.87, 0.15], "O9": [8.79, 9.1, 6.61], "O14": [6.09, 8.19, 5.73], "O25": [7.44, 6.31, 3.96], "O31": [9.36, 0.86, 4.22], "O40": [8.52, 2.47, 1.88], "O43": [1.16, 3.87, 5.38], "O45": [8.22, 5.17, 1.26], "O46": [3.41, 7.36, 3.84], "O52": [2.39, 6.89, 9.55], "Sc64": [2.15, 8.3, 5.32], "Sc67": [3.9, 6.14, 10.61], "Sc69": [2.34, 0.2, 3.93], "Sc73": [6.98, 6.96, 10.4], "Sc79": [8.78, 6.79, 2.35], "Sc81": [5.34, 6.81, 4.33], "Sc100": [6.95, 3.58, 1.27], "Br105": [5.4, 5.57, 1.8]}}, {"charge": "0", "unpaired_electrons": 1, "carriers": "on or beside the defect", "lowest_of_the_charges_tried_at_fermi_levels": "above 4.79 eV and below 5.21 eV", "formation_energy_in_r2scan_ev": 4.53, "bonds_of_the_added_Br": "Sc at 2.58, Sc at 2.66, Sc at 2.80, Sc at 2.87, Sc at 3.10, Sc at 3.21 Å", "atoms_with_most_spin": [{"atom": "Sc73", "spin": 0.38, "from_the_added_atom_angstrom": 2.9, "bonds": "O at 2.06, O at 2.17, O at 2.21, O at 2.23, O at 2.30, O at 2.49, Br at 2.87 Å"}, {"atom": "Sc100", "spin": 0.18, "from_the_added_atom_angstrom": 2.6, "bonds": "O at 1.97, O at 2.04, O at 2.06, O at 2.06, Br at 2.58 Å"}, {"atom": "Sc87", "spin": 0.12, "from_the_added_atom_angstrom": 4.4, "bonds": "O at 2.03, O at 2.06, O at 2.07, O at 2.08, O at 2.11, O at 2.23 Å"}], "unpaired_electrons_tried_in_either_method": [1], "starts": {"HSE06": 1, "r²SCAN": 9}, "largest_force_ev_per_angstrom": 0.035, "relaxed_positions_of_atoms_that_moved_over_0.15_angstrom": {"O3": [2.98, 4.29, 2.85], "O9": [8.8, 9.12, 6.58], "O14": [6.11, 8.22, 5.75], "O19": [6.57, 2.95, 10.27], "O25": [7.44, 6.33, 3.97], "O29": [7.43, 7.9, 8.64], "O31": [9.36, 0.89, 4.18], "O43": [1.17, 3.87, 5.38], "O46": [3.4, 7.39, 3.84], "O52": [2.37, 6.83, 9.55], "O58": [3.85, 6.61, 6.61], "Sc64": [2.15, 8.33, 5.31], "Sc67": [3.89, 6.16, 10.61], "Sc69": [2.36, 0.21, 3.94], "Sc76": [4.47, 3.26, 3.84], "Sc79": [8.77, 6.84, 2.36], "Sc81": [5.32, 6.83, 4.39], "Sc83": [2.13, 6.27, 7.69], "Sc100": [6.9, 3.67, 1.17], "Br105": [5.37, 5.62, 1.86]}}, {"charge": "−1", "unpaired_electrons": 0, "carriers": "on or beside the defect", "lowest_of_the_charges_tried_at_fermi_levels": "above 5.21 eV", "formation_energy_in_r2scan_ev": 8.57, "correction_included_in_hse06_ev": -0.07, "bonds_of_the_added_Br": "Sc at 2.59, Sc at 2.64, Sc at 2.69, Sc at 2.99, Sc at 2.99, Sc at 3.13 Å", "other_minima": [{"uncorrected_energy_over_this_in_hse06_ev": -0.17, "unpaired_electrons": 2, "carriers": "some trapped elsewhere in the film"}, {"uncorrected_energy_over_this_in_hse06_ev": -0.08, "unpaired_electrons": 2, "carriers": "some trapped elsewhere in the film"}], "unpaired_electrons_tried_in_either_method": [0, 2], "starts": {"HSE06": 5, "r²SCAN": 15}, "largest_force_ev_per_angstrom": 0.017, "relaxed_positions_of_atoms_that_moved_over_0.15_angstrom": {"O3": [2.92, 4.28, 2.84], "O9": [8.81, 9.16, 6.56], "O10": [5.14, 5.95, -1.75], "O14": [6.13, 8.26, 5.75], "O17": [3.24, 1.62, 8.24], "O19": [6.57, 2.87, 10.25], "O25": [7.46, 6.35, 3.99], "O29": [7.45, 7.92, 8.63], "O31": [9.36, 0.93, 4.16], "O34": [5.76, 8.46, 3.16], "O38": [9.27, 4.08, 4.49], "O43": [1.19, 3.88, 5.39], "O46": [3.39, 7.42, 3.84], "O52": [2.39, 6.68, 9.59], "O58": [3.86, 6.63, 6.52], "Sc64": [2.16, 8.31, 5.31], "Sc67": [4.01, 6.05, 10.66], "Sc69": [2.4, 0.2, 4.01], "Sc75": [2.02, 6.02, 3.06], "Sc76": [4.44, 3.3, 3.83], "Sc79": [8.77, 6.87, 2.36], "Sc81": [5.28, 6.83, 4.46], "Sc83": [2.18, 6.27, 7.71], "Sc87": [6.7, 4.53, 8.77], "Sc100": [6.81, 3.76, 1.1], "Br105": [5.34, 5.69, 2.02]}}]}